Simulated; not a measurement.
{"formula": "La2Rh3AuAs4", "space_group": "P-4m2", "property": "relaxed structure and formation energy", "method": {"name": "r²SCAN", "program": "dft", "known_error": "On compounds other than oxides and halides in our tests, it missed measured formation enthalpies by 0.06 eV per atom and volumes by 1.6% on average. Its competing phases and elements may have used any of our builds. Put on one zero, their energies agreed within 0.13 meV per atom in nine of ten, but about one magnetic run in fifty ended in another state."}, "notes": ["A learned potential took the relaxation's first steps, and DFT finished it. No distortion of lower symmetry was looked for, except any that an order of spins or orbitals brings, so the crystal may be unstable against one.", "The values with spin–orbit coupling rest on a further run, with no atom moved. All the others leave it out.", "The hull is built from a list of measured and predicted phases of these elements, in the same method. Most of those were relaxed by a learned potential and then loosely by DFT, which in a few left the potential's cell as it was.", "In our tests the cohesive energies of 22 transition metals missed by 0.4 eV per atom on average, and a compound carries its elements' errors in proportion.", "The states at the Fermi level are averaged over about 0.1 eV.", "A label such as Rh1 counts that element's sites, in the structure's order.", "The formation energy is relative to double hcp La, fcc Rh, fcc Au and black As (not its usual form).", "Our list of phases has no other structure of this formula, so none was compared."], "values": {"formation_energy_eV_per_atom": -0.968, "energy_above_hull_meV_per_atom": 50, "cohesive_energy_eV_per_atom": 4.88, "band_gap_eV": 0.0, "states_at_fermi_level_per_eV_per_atom": 0.48, "unenhanced_sommerfeld_coefficient_mJ_per_K2_per_mol_of_atoms": 1.13, "density_g_per_cm3": 9.34, "volume_Å3_per_atom": 19.26, "magnetic_order": "none", "formation_energy_with_spin_orbit_eV_per_atom": -0.971, "band_gap_with_spin_orbit_eV": 0.0, "states_at_fermi_level_with_spin_orbit_per_eV_per_atom": 0.48, "dimensions_of_bonding": 3, "is_polar": false, "nearest_neighbours_Å": {"Rh–As": 2.44, "Au–As": 2.62, "La–As": 3.27}, "neighbours": {"La": "8 As (4 at 3.27 and 4 at 3.31 Å), 7 Rh (2 at 3.36, 4 at 3.38 and 1 at 3.53 Å) and 2 Au at 3.36 Å [1 more As at 3.96 Å]", "Rh1": "4 As at 2.62 Å, 4 Au at 3.12 Å and 4 La at 3.36 Å [RhAs₄ tetrahedron, angles 107 to 115°]", "Rh2": "5 As (1 at 2.44 and 4 at 2.46 Å) and 5 La (4 at 3.38 and 1 at 3.53 Å) [distorted RhAs₅ square pyramid]", "Au": "4 As at 2.62 Å, 4 Rh at 3.12 Å and 4 La at 3.36 Å [AuAs₄ tetrahedron, angles 107 to 115°]", "As1 and As2": "4 Rh at 2.46 Å and 4 La at 3.27 Å", "As3": "3 Rh (1 at 2.44 and 2 at 2.62 Å), 2 Au at 2.62 Å and 4 La at 3.31 Å"}, "shortest_distances_of_other_pairs_Å": {"Rh–Rh": 3.82}, "lowest_mixture_of_other_formulas": [{"formula": "LaRh2As2", "space_group": "P4/nmm", "share_of_atoms": 0.621, "formation_energy_eV_per_atom": -1.066, "structure_is_from": "the Materials Project"}, {"formula": "RhAs2", "space_group": "P2_1/c", "share_of_atoms": 0.155, "formation_energy_eV_per_atom": -0.568, "structure_is_from": "the Materials Project"}, {"formula": "La14Au51", "space_group": "P-6", "share_of_atoms": 0.128, "formation_energy_eV_per_atom": -0.712, "structure_is_from": "the Materials Project"}, {"formula": "LaAs", "space_group": "Fm-3m", "share_of_atoms": 0.097, "formation_energy_eV_per_atom": -1.838, "structure_is_from": "the Materials Project"}], "energy_above_that_mixture_meV_per_atom": 50}, "structure": {"cell": {"a": 4.405, "c": 9.925}, "sites": [["La", "2g", 0, 0.5, 0.256], ["Rh", "1a", 0, 0, 0], ["Rh", "2g", 0, 0.5, 0.6114], ["Au", "1b", 0.5, 0.5, 0], ["As", "1c", 0.5, 0.5, 0.5], ["As", "1d", 0, 0, 0.5], ["As", "2g", 0, 0.5, 0.8575]], "relaxed_in": "r²SCAN", "before_relaxation": {"source": "a calculated one from the Alexandria database", "space_group": "P-4m2", "cell": {"a": 4.429, "c": 9.987}, "sites": [["La", "2g", 0, 0.5, 0.256], ["Rh", "1a", 0, 0, 0], ["Rh", "2g", 0, 0.5, 0.6126], ["Au", "1b", 0.5, 0.5, 0], ["As", "1c", 0.5, 0.5, 0.5], ["As", "1d", 0, 0, 0.5], ["As", "2g", 0, 0.5, 0.8573]]}}, "notes_on_the_results": {"notes": ["Through its 8 As, La shares faces with 4 La and 5 Rh, edges with 4 La, 2 Rh and 2 Au, and corners with 4 La, 8 Rh and 4 Au. Through its 4 As, Rh1 shares edges with 4 La and 4 Au, and corners with 8 La and 8 Rh (Rh–As–Rh 115 to 123°). Through its 5 As, Rh2 shares faces with 5 La, edges with 4 Rh, and corners with 4 La, 6 Rh (Rh–As–Rh 123 to 127°) and 2 Au. Through its 4 As, Au shares edges with 4 La and 4 Rh, and corners with 8 La, 4 Rh and 4 Au (Au–As–Au 115°).", "No lower state came from starting with parallel or opposed spins."]}, "run_times": {"relaxation_and_ground_state": ["The learned potential PET-MAD, first guess at the structure, which DFT may not use (10 atoms): 17 s on 4 vCPUs (AMD EPYC).", "r²SCAN single point, 9 runs (10 atoms): from 14 s (192 k-points, light settings) to 28 s (192 k-points, spin-polarised, light settings) on 4 vCPUs (AMD EPYC), summing to 3.2 min.", "r²SCAN single point, 3 runs (20 atoms, spin-polarised, light settings): from 20 s (100 k-points) to 34 s (128 k-points) on 16 vCPUs (AMD EPYC), summing to 76 s.", "r²SCAN relaxation (10 atoms, 196 k-points, 5 steps): 23 s on 4 vCPUs (AMD EPYC).", "r²SCAN single point with band energies (10 atoms, 256 k-points, bands at 126 k-points): 18 s on 16 vCPUs (AMD EPYC).", "r²SCAN single point with density of states (10 atoms, 147 k-points, 1,176-point k-mesh for the density of states): 13 s on 16 vCPUs (AMD EPYC).", "r²SCAN+SOC single point with density of states (10 atoms, 147 k-points, 1,176-point k-mesh for the density of states): 47 s on 16 vCPUs (AMD EPYC).", "Together these used 57 vCPU-minutes."]}}